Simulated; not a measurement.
{"formula": "Au8Al2Sn", "space_group": "C2/m", "property": "orbital make-up of the electronic states", "method": {"name": "r²SCAN, with Löwdin's projections of the states", "program": "our DFT code", "known_error": "In our tests on 61 crystals, our DFT code and VASP agreed within 0.05 eV on a centre and 1 point on a share nine times in ten, but another choice of orbitals often changes a share by 10 to 60% of itself, and typically moves a centre by 0.1 eV, or by 0.3 for an early metal's d and 0.7 for a metal's p."}, "notes": ["Our DFT code projects the states on free atoms' orbitals, made orthogonal by Löwdin's method, and our own script averages over energy, so counts and shares are approximate.", "A shell's centre is the mean energy of the middle 80% of its filled states, over all its element's atoms, and its marks are the means around their 10% and 90% points. Its count includes its share of the bonds, so a formally empty shell has one too.", "Energies are from the Fermi level, and states are counted down to −12 eV, or −17 for Al 3p, Sn 5s and Sn 5p. A shell may have gaps between its marks, so its centre is a mean and needn't be a level. Weight in a distant band can pull a mark far out, and the centre too.", "Densities of states are of both spins, and are converged to about 5%, except beside narrow peaks and in dips. Those at the Fermi level are averaged over about 0.1 eV, so beside a steep edge they take in its tail.", "These states are calculated without spin–orbit coupling, which would split Au 5d and Sn 5p."], "caution": "Some of these results are doubtful; see the notes after them.", "structure": {"cell": {"a": 16.183, "b": 3.812, "c": 6.651, "beta": 105.24}, "sites": [["Au", "4i", 0.0919, 0, 0.4411], ["Au", "4i", 0.1767, 0, 0.9386], ["Au", "4i", 0.3194, 0, 0.7309], ["Au", "4i", 0.4522, 0, 0.2756], ["Al", "4i", 0.2959, 0, 0.3305], ["Sn", "2a", 0, 0, 0]], "relaxed_in": "r²SCAN", "starting_structure": "a calculated one from the Alexandria database"}, "values": {"filled_shells": {"Au 5d": {"electrons_per_atom": 9.7, "centre_eV": -5.06, "lower_mark_eV": -6.8, "upper_mark_eV": -3.3}, "Al 3p": {"electrons_per_atom": 2.5, "centre_eV": -4.7, "lower_mark_eV": -8.1, "upper_mark_eV": -0.8}, "Sn 5s": {"electrons_per_atom": 1.7, "centre_eV": -7.27, "lower_mark_eV": -10.0, "upper_mark_eV": -1.5}, "Sn 5p": {"electrons_per_atom": 2.8, "centre_eV": -3.91, "lower_mark_eV": -7.3, "upper_mark_eV": -0.7}}, "states_at_the_fermi_level_per_eV_per_atom": 0.25, "mean_states_per_eV_per_atom_in_ranges_from_the_fermi_level": {"−1.5 to 0 eV": 0.28, "−0.3 to 0 eV": 0.25, "0 to 0.3 eV": 0.27, "0 to 1.5 eV": 0.31}, "shares_at_the_fermi_level_percent": {"Au 5d": 20, "Al 3p": 19, "Sn 5p": 16, "Sn 5s": 4, "the rest": 41}, "states_at_the_fermi_level_per_eV_per_atom_of_its_element": {"Au 5d": 0.068, "Al 3p": 0.27, "Sn 5s": 0.1, "Sn 5p": 0.44}}, "ground_state": {"method": "r²SCAN", "program": "our DFT code", "energy_above_hull_meV_per_atom": 44, "magnetic_order": "none"}, "notes_on_the_results": {"notes": ["Within 1.5 eV of the Fermi level the density of states, per eV and atom and averaged over about 0.1 eV, is highest (0.35) at the upper end of that range. Within 1.5 eV of the Fermi level it is lowest (0.24) at −0.05 eV.", "The rest of the states lies in shells that aren't named, such as most elements' outer s, or in no orbital, as between the atoms. At the Fermi level it is so large that the named shells are a poor description. Most metals' empty p shells aren't projected on, so their neighbours' counts and shares take in part of that weight."]}, "run_times": {"this_property": ["Our DFT code, r²SCAN single point with density of states (11 atoms, 600 k-points, 3,240-point k-mesh for the density of states): 67 s on 16 vCPUs (AMD EPYC)."]}}